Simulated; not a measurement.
{"formula": "BeGeP2", "space_group": "I-42d", "property": "point defect", "of": {"defect": "interstitial H"}, "method": {"name": "HSE06 supercell at one k-point, with the atoms held where r²SCAN left them after a search in PBEsol, and corrected for its size", "program": "VASP 6.6.1, with our DFT code for the band gap and the permittivities, our DFT code for the step to the valence-band top, and pydefect 0.10.1 for the correction", "known_error": "Hydrogen's levels were 0.09 eV from measured ones on average in eight semiconductors. Any check of this hybrid's levels against measurement, here or in the notes, used r²SCAN's step from the supercell's highest filled level to the valence-band top. None was repeated with the hybrid's own step, which is used here. That step is calculated in our DFT code, and is taken to be the same in VASP."}, "notes": ["Charges from +1 to −1 were calculated, in a supercell of 48 atoms whose images lie 9.7 Å apart. There, at one mean-value k-point, away from Γ, VASP relaxed ten defect structures with PBEsol, and then, with r²SCAN, the best at each charge that the defect held. A relaxation stops, often at its first step in the second functional, once it is predicted to gain under 4 meV more in the first or 8 meV in the second, and that gain is counted. One that runs out of steps may have up to 50 meV left. The size correction (after Kumagai and Oba) uses a static permittivity of 10.6 to 10.9 by axis.", "Only its likeliest places were calculated, so a lower one may have been missed. Only the nearest neighbours are listed, so longer bonds may be left out.", "The remaining notes are on the crystal's structure and ground state.", "The gap in r²SCAN is typically 20 to 30% too narrow, by our tests."], "values": {"host_band_gap_eV": 1.62, "stable_charges": [1, -1], "transition_levels": [{"charges": "+1/-1", "above_valence_band_eV": 1.28, "below_conduction_band_eV": 0.34}]}, "structure": {"cell": {"a": 5.185, "c": 10.399}, "sites": [["Be", "4a", 0, 0, 0], ["Ge", "4b", 0, 0, 0.5], ["P", "8d", 0.2245, 0.25, 0.125]], "relaxed_in": "r²SCAN", "starting_structure": "a calculated one from the Materials Project"}, "ground_state": {"method": "r²SCAN", "program": "our DFT code", "energy_above_hull_meV_per_atom": 0, "magnetic_order": "none"}, "notes_on_the_results": {"notes": ["VASP then ran HSE06 on three of the defect's structures and on the perfect cell, with the atoms held. Those are the states that were stable in r²SCAN or might become so, and the hybrid hasn't tested any other charge. The valence-band top is the perfect cell's highest level, moved by HSE06's own step from its k-point to the true top, and the gap of 1.6 eV is HSE06's by our DFT code. The step from the perfect cell's highest filled level to the valence-band top is 0.63 eV, by two HSE06 runs in our DFT code on r²SCAN's structures: the perfect supercell at its one k-point, and the crystal's own cell on a k-mesh. Having only one k-point shifts that level, usually downwards through the exact exchange, and counting the step from it cancels that error.", "As the Fermi level rises through the gap, the defect's charge goes from +1 to −1. (+1/−1) lies 1.28 eV above the valence-band top and 0.34 eV below the conduction-band bottom. It takes more than one electron at once (negative U), and there the charge 0 lies 0.21 eV higher.", "Counting from the valence-band top, the study from r²SCAN's energies, in the same gap, has (+1/−1) at 1.28 eV.", "At a charge of +1, it has 1 P at 1.44 Å and 1 Be at 1.58 Å. At a charge of −1, it has 2 P at 1.77 to 1.80 Å."]}, "run_times": {"this_property": ["Our DFT code, r²SCAN single point (8 atoms, 75 k-points): 6 s on 4 vCPUs (AMD EPYC).", "Our DFT code, HSE06 single point with band energies (8 atoms, 147 k-points, bands at 1 k-point): 7.2 min on 16 vCPUs (AMD EPYC).", "Our DFT code, r²SCAN single point with band energies (8 atoms, 147 k-points, bands at 4 k-points): 7 s on 4 vCPUs (AMD EPYC).", "Our DFT code, r²SCAN DFPT Γ-point phonons, permittivity and Born charges with their ground state (8 atoms, 147 k-points, further k-points of its own for the field's response): 70 s on 4 vCPUs (Intel Xeon Platinum 8488C).", "pydefect, finite-size charge corrections, 12 runs: 2 to 3 s each on 4 vCPUs (AMD EPYC), summing to 28 s.", "Our DFT code, HSE06 single point of the perfect supercell for the step to the valence-band top (48 atoms, 1 k-point): 12 s on 16 vCPUs (Intel Xeon).", "Our DFT code, HSE06 single point with band edges for the step to the valence-band top (8 atoms, 180 k-points): 16 s on 16 vCPUs (Intel Xeon).", "Its runs, timed or not, include those on the perfect crystal, and the semilocal search for the defect's structures."]}}